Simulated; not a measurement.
{"formula": "LaPt2B", "space_group": "P6_222", "property": "Seebeck coefficient against doping and temperature", "of": {"carriers": "holes"}, "method": {"name": "Boltzmann equation at a constant relaxation time, on r²SCAN's bands with spin–orbit coupling", "program": "The DFT code and BoltzTraP2 26.3.1", "known_error": "In our tests on six undoped semimetals at 300 K, it had the wrong sign in four, and missed the measured coefficients by 9 to 177 μV/K. In later tests with the DFT code on ScAs and WSi₂, whose bands overlap by over 1 eV, it had the right signs, and missed their small coefficients by up to 7 μV/K. Our only test on a doped crystal whose bands overlap by over 0.1 eV in r²SCAN was Cu₃SbSe₄, which is really a semiconductor, and there it missed measured coefficients by up to 340 μV/K."}, "notes": ["Each mass is that of one parabolic band with as many holes and the same conductivity or Seebeck coefficient. Those are of the holes alone, and count the undoped crystal's own among them.", "The values without an axis are for grains of all orientations side by side.", "While one sign of carrier conducts, the coefficient depends on how the relaxation time changes with energy, and not on its length. The second set of values has scattering in proportion to the density of states, which in doped crystals missed measurements by more, nearly always falling short, and sometimes had the wrong sign. Among undoped semimetals it had the measured sign in CoSi, NbP, NbAs, TaAs and ScAs, but on r²SCAN's bands not in Fe₂VAl.", "Doping only moves the Fermi level in the static crystal's bands, which is crude at 10²¹ per cm³. Phonon drag and polarons are left out, and whether the crystal can be so doped or so heated isn't calculated."], "caution": "Some of these results are doubtful; see the notes after them.", "structure": {"cell": {"a": 5.553, "c": 7.978}, "sites": [["La", "3c", 0.5, 0, 0], ["Pt", "6i", 0.1544, 0.3088, 0], ["B", "3d", 0.5, 0, 0.5]], "relaxed_in": "r²SCAN", "starting_structure": "a measured one from the Crystallography Open Database"}, "values": {"net_doping_per_cm3": [1e+18, 1e+19, 1e+20, 1e+21], "seebeck_coefficient_microvolt_per_K": {"300 K": [0, 0, 0, 0], "600 K": [-1, -1, -1, 0], "900 K": [-3, -3, -3, -1]}, "seebeck_coefficient_with_scattering_by_density_of_states_microvolt_per_K": {"300 K": [4, 4, 4, 5], "600 K": [4, 4, 4, 6], "900 K": [4, 4, 4, 4]}, "seebeck_coefficient_by_axis_microvolt_per_K": {"a": {"300 K": [-8, -8, -8, -10], "600 K": [-17, -17, -17, -17], "900 K": [-23, -23, -23, -20]}, "c": {"300 K": [10, 10, 10, 10], "600 K": [17, 17, 17, 17], "900 K": [20, 20, 20, 19]}}, "conductivity_over_relaxation_time_1e18_per_ohm_m_s": {"300 K": [120, 120, 120, 120], "600 K": [120, 120, 120, 120], "900 K": [120, 120, 120, 120]}, "conductivity_over_relaxation_time_by_axis_1e18_per_ohm_m_s": {"a": {"300 K": [100, 100, 100, 92], "600 K": [100, 100, 100, 92], "900 K": [100, 100, 100, 94]}, "c": {"300 K": [170, 170, 170, 180], "600 K": [170, 170, 170, 180], "900 K": [170, 170, 170, 180]}}, "undoped_seebeck_coefficient_microvolt_per_K": {"300 K": 0, "600 K": -1, "900 K": -3}, "undoped_seebeck_coefficient_with_scattering_by_density_of_states_microvolt_per_K": {"300 K": 4, "600 K": 4, "900 K": 4}, "undoped_seebeck_coefficient_by_axis_microvolt_per_K": {"a": {"300 K": -8, "600 K": -17, "900 K": -23}, "c": {"300 K": 10, "600 K": 17, "900 K": 20}}, "undoped_conductivity_over_relaxation_time_1e18_per_ohm_m_s": {"300 K": 120, "600 K": 120, "900 K": 120}, "undoped_conductivity_over_relaxation_time_by_axis_1e18_per_ohm_m_s": {"a": {"300 K": 100, "600 K": 100, "900 K": 100}, "c": {"300 K": 170, "600 K": 170, "900 K": 170}}, "undoped_carriers_of_each_sign_per_cm3": {"300 K": 1.4e+21, "600 K": 1.5e+21, "900 K": 1.6e+21}, "fermi_level_below_the_valence_band_top_eV": {"300 K": [0.32, 0.32, 0.32, 0.39], "600 K": [0.32, 0.32, 0.32, 0.39], "900 K": [0.32, 0.32, 0.33, 0.39]}, "conductivity_mass_in_electron_masses": {"300 K": [0.74, 0.74, 0.75, 0.78], "600 K": [0.76, 0.76, 0.77, 0.81], "900 K": [0.8, 0.81, 0.81, 0.86]}, "seebeck_mass_in_electron_masses": {"300 K": [1.5, 1.5, 1.5, 1.3], "600 K": [1.4, 1.4, 1.3, 1.2], "900 K": [1.3, 1.3, 1.3, 1.2]}, "highest_power_factor_over_relaxation_time_1e10_W_per_m_K2_s": {"300 K": 0.00029, "600 K": 6.7e-06}, "doping_at_that_power_factor_per_cm3": {"300 K": 6e+20, "600 K": 1e+21}, "seebeck_coefficient_at_that_power_factor_microvolt_per_K": {"300 K": 0, "600 K": 0}, "overlap_of_these_bands_eV": 0.84}, "ground_state": {"method": "r²SCAN", "program": "dft", "energy_above_hull_meV_per_atom": 0, "magnetic_order": "none"}, "notes_on_the_results": {"notes": ["The undoped crystal's own electrons and holes change the coefficient by 10 μV/K or more up to 10²¹ per cm³ at 300 K, up to 10²¹ at 600 K and up to 10²¹ at 900 K, and the second set's often at heavier doping and lower temperature too. Those values, of which some even have their sign reversed, hang on the overlap, and on giving electrons and holes the same relaxation time. r²SCAN can close a real gap. HSE06 gives these bands no gap.", "The bands have an overlap of 0.84 eV, against an overlap of 0.76 eV without spin–orbit coupling. A narrow gap or an overlap can change much with the method, and these results with it. r²SCAN puts empty f bands too low and filled ones too high, so these results would be unreliable if the narrow f bands of La lay near a band edge, which this calculation doesn't tell.", "Within 0.3 eV of their top, the valence bands have maxima at a point near k = (0.14, 0.14, 0.5) (one valley, with one spin) and at a point near k = (0.24, 0, 0.5) (6 valleys, with one spin, 0.19 eV lower). Here k is in the reciprocal axes of the conventional cell. Valleys with a barrier of under 15 meV between them count as one. Where the coupling parts the spins, a valley that is named for a point may lie beside it.", "BoltzTraP2 interpolated the bands from 646 k-points that symmetry leaves distinct, and misses further points in and around the overlap by about 3 meV.", "If the real crystal has a gap, even HSE06 may leave it too narrow or closed, since the structure was relaxed without one, which can move the bonds that set it.", "The undoped values hang on the overlap, and the coefficient above all on the assumption that electrons and holes have the same relaxation time. At 600 and 900 K the two sets disagree even in its sign, so the bands alone don't settle it.", "The highest power factor is sought among the dopings of 10¹⁷ to 10²¹ per cm³ that give the coefficient the carriers' own sign, and leave the Fermi level within 0.5 eV of the overlap. At 600 K it is still rising at one of those limits. At 900 K there is no such doping. At 300 and 600 K its coefficient is under 100 μV/K in size, so the carriers' own conduction of heat would leave a poor thermoelectric."]}, "run_times": {"this_property": ["r²SCAN+SOC single point with band energies, 6 runs (12 atoms, 384 k-points): from 48 s (bands at 24 k-points) to 1.9 min (bands at 151 k-points) on 16 vCPUs (AMD EPYC), summing to 9.2 min.", "BoltzTraP2, band interpolation and Boltzmann transport (12 atoms, 24 bands, 646 irreducible k-points): 31 s on 4 vCPUs (AMD EPYC).", "BoltzTraP2, band interpolation and search for valleys (12 atoms, 24 bands, 646 irreducible k-points): 23 s on 4 vCPUs (AMD EPYC).", "Together these used 2.5 vCPU-hours."]}}